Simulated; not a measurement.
{"formula": "Na2UPuTe4", "space_group": "P2/m", "property": "band gap", "method": {"name": "HSE06, without phonons or spin–orbit coupling", "program": "dft", "known_error": "We have no test on such magnets, and in our tests on four magnetic dioxides of actinides HSE06 missed the measured gap by 0.3 eV on average."}, "notes": ["The least direct gap is taken within one spin.", "HSE06 with spin–orbit coupling isn't set up here for magnets.", "Spin–orbit coupling, which is left out, splits a partly filled f shell, and may change this gap markedly.", "Coordinates of k are in the reciprocal axes of the conventional cell.", "The remaining notes are on the crystal's structure and ground state.", "A partly filled 5f shell has several states in r²SCAN, and a calculation can end in one that is up to 0.1 eV per atom above the lowest, with another gap and another ranking of the magnetic orders. In our tests, r²SCAN's volumes for metals with moments on uranium, plutonium or americium ran from 6% too small to 15% too large.", "The ground state's moments on uranium and plutonium are the spins alone, without the orbital moments that spin–orbit coupling brings. The real moments on uranium and plutonium, and their order, may be quite different, and in many such metals they vanish.", "r²SCAN+rVV10 can give a metal moments that are too large, or that the real one lacks, and can choose the wrong order."], "caution": "The crystal's structure or ground state is in some doubt; see the notes after the results.", "values": {"band_gap_eV": 0.65, "gap_type": "indirect", "valence_top_at": "zone-boundary point k = (0, 0, 0.5)", "conduction_bottom_at": "Γ", "least_direct_gap_eV": 0.69, "least_direct_gap_at": "Γ", "band_gap_with_spin_orbit_eV": null}, "structure": {"cell": {"a": 7.806, "b": 4.493, "c": 7.864, "beta": 109.35}, "sites": [["Na", "1a", 0, 0, 0], ["Na", "1e", 0.5, 0.5, 0], ["U", "1f", 0, 0.5, 0.5], ["Pu", "1g", 0.5, 0, 0.5], ["Te", "2m", 0.246, 0, 0.7418], ["Te", "2n", 0.253, 0.5, 0.259]], "relaxed_in": "r²SCAN+rVV10", "starting_structure": "a calculated one from the Alexandria database"}, "ground_state": {"method": "r²SCAN+rVV10", "program": "dft", "energy_above_hull_meV_per_atom": 0, "band_gap_eV": 0.0, "band_gap_with_spin_orbit_eV": 0.0, "magnetic_order": "ferromagnetic", "kind_of_order_is_decided_in_this_method": false}, "notes_on_the_results": {"notes": ["Both edges belong to the majority spin.", "The structure was relaxed as a metal's, since r²SCAN+rVV10 leaves it no gap.", "The remaining notes are on the crystal's structure and ground state.", "The magnetic order is undecided, since the states that were compared may fill their orbitals differently.", "DFT can miss strong correlation in the 5f bands of uranium and plutonium, so the real states at the Fermi level may be quite different."]}, "run_times": {"this_property": ["HSE06 single point with band energies, 3 runs (8 atoms, 54 k-points, spin-polarised): from 10 min to 36 min (both of those: bands at 12 k-points) on 16 vCPUs, summing to 72 min.", "PBEsol+U single point, 2 runs (8 atoms, 12 k-points, spin-polarised): 14 s to 1.7 min each on 4 vCPUs (Intel Xeon).", "PBEsol+U search for the lowest filling of the orbitals (8 atoms, 12 k-points, spin-polarised, light settings): 2.7 min on 4 vCPUs (Intel Xeon).", "Together these used 20 vCPU-hours."]}}